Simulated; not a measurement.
{"formula": "ScZn5", "space_group": "P6/mmm", "property": "plasma frequency and Fermi velocity", "method": {"name": "r²SCAN", "program": "The DFT code and BoltzTraP2 26.3.1", "known_error": "In our tests on 28 metals, its plasma frequencies missed the measured ones by 13% in the median and were mostly too high, most of all in the magnets Fe and FeSn, at 1.7 and 2.6 times the measured."}, "notes": ["BoltzTraP2 interpolated the bands from 444 irreducible k-points. The sums over the Fermi surface are at 300 K, without spin–orbit coupling. The plasma frequency is Drude's, unscreened. All electrons are taken to have one mean free path λ, which isn't calculated. Correlations that make electrons heavier are left out."], "caution": "The crystal's structure or ground state is in some doubt; see the notes after the results.", "structure": {"cell": {"a": 5.127, "c": 4.113}, "sites": [["Sc", "1a", 0, 0, 0], ["Zn", "2c", "1/3", "2/3", 0], ["Zn", "3g", 0.5, 0, 0.5]], "relaxed_in": "r²SCAN", "starting_structure": "a calculated one from the Open Quantum Materials Database"}, "values": {"plasma_frequency_eV": 5.21, "rms_fermi_velocity_1e5_m_per_s": 7.09, "resistivity_times_mean_free_path_1e-16_ohm_m2": 13.3, "lowest_plasma_frequency_eV": 4.96, "highest_plasma_frequency_eV": 5.67, "resistivity_times_mean_free_path_along_best_axis_1e-16_ohm_m2": 12.0, "resistivity_times_mean_free_path_along_worst_axis_1e-16_ohm_m2": 14.1}, "ground_state": {"method": "r²SCAN", "program": "dft", "energy_above_hull_meV_per_atom": 24, "magnetic_order": "none"}, "notes_on_the_results": {"notes": ["The plasma frequency is 4.96 eV in the ab plane and 5.67 along c, with a root mean square of 5.21. On their own k-mesh, these sums have 0.32 states per eV and atom at the Fermi level.", "The resistivity times λ is 14.1 × 10⁻¹⁶ Ω m² in the ab plane and 12.0 along c, with a harmonic mean of 13.3.", "The remaining notes are on the crystal's structure and ground state.", "The crystal's relaxation began in space group P-62m with 6 atoms in the primitive cell, and ended within 0.03 Å of the higher symmetry of space group P6/mmm.", "Another structure of this formula, one built by analogy with a form of LuZn₅, in space group P6_3/mmc, lies 6 meV per atom below the crystal."]}, "run_times": {"this_property": ["r²SCAN single point with band energies, 4 runs (6 atoms, 640 k-points): from 15 s (bands at 72 k-points) to 29 s (bands at 320 k-points) on 4 vCPUs (Intel Xeon), summing to 90 s.", "r²SCAN single point with band energies (6 atoms, 640 k-points, bands at 444 k-points): 11 s on 16 vCPUs (Intel Xeon).", "BoltzTraP2, band interpolation and Boltzmann transport, 3 runs (6 atoms, 5 bands): from 7 s (72 irreducible k-points) to 11 s (189 irreducible k-points) on 4 vCPUs (AMD EPYC), summing to 28 s.", "Together these used 11 vCPU-minutes."]}}